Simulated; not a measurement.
{"formula": "Li4Ce3Sn4", "space_group": "Immm", "property": "magnetic ground state among collinear orders", "method": {"name": "r²SCAN", "program": "dft", "known_error": "On compounds of Ce, Yb and the actinides in our tests, it told rightly whether a magnet has a net moment or is an antiferromagnet in 29 of 41, and gave moments to 30 of 43 that have no magnetic order. Its competing phases and elements may have used any of our builds. Put on one zero, their energies agreed within 0.13 meV per atom in nine of ten, but about one magnetic run in fifty ended in another state."}, "notes": ["The moments are spins alone, and a site's is that within a sphere whose radius is about 0.4 of its atom's shortest bond.", "A label such as Ce1 counts that element's sites, in the structure's order.", "The values with spin–orbit coupling rest on a further run, with no atom moved and the spins started along c. All the others leave it out. A small change in Ce's spin doesn't show that the coupling matters little.", "r²SCAN leaves the 4f electron of trivalent Ce at the Fermi level, which can make an insulator a metal. A partly filled 4f shell has several states in r²SCAN, and a calculation can end in one that is up to 0.1 eV per atom above the lowest.", "r²SCAN can give a metal moments that are too large, or that the real one lacks, and can choose the wrong order.", "The moment on Ce is the spin alone, without the orbital moment, which opposes the spin and is usually larger."], "caution": "Some of these results are doubtful; see the notes after them.", "values": {"magnetic_order": "antiferromagnetic", "kind_of_order_is_decided_in_this_method": true, "net_moment_μB_per_formula_unit": 0.0, "site_moments_μB": {"Ce1": [0.98, -0.98], "Ce2": [1.03, -1.03]}, "with_spin_orbit": {"sizes_of_spin_moments_μB": {"Ce": 1.0}}, "without_it_on_the_same_k_points": {"sizes_of_spin_moments_μB": {"Ce": 1.01}}, "list_of_orders": [{"order": "the ground state's order (spins opposed in all of the Ce2–Ce2 pairs at 4.05 Å, half of the Ce1–Ce2 pairs at 4.15 Å, all of the Ce1–Ce1 pairs at 4.74 Å and half of the Ce1–Ce2 pairs at 6.19 Å)", "energy_meV_per_magnetic_atom": -72}, {"order": "spins opposed in all of the Ce2–Ce2 pairs at 4.05 Å, half of the Ce1–Ce2 pairs at 4.15 Å, none of the Ce1–Ce1 pairs at 4.74 Å and all of the Ce1–Ce2 pairs at 6.19 Å", "energy_meV_per_magnetic_atom": -65}, {"order": "spins opposed in all of the Ce2–Ce2 pairs at 4.05 Å, half of the Ce1–Ce2 pairs at 4.15 Å, none of the Ce1–Ce1 pairs at 4.74 Å and none of the Ce1–Ce2 pairs at 6.19 Å", "energy_meV_per_magnetic_atom": -64}, {"order": "spins opposed in none of the Ce2–Ce2 pairs at 4.05 Å, all of the Ce1–Ce2 pairs at 4.15 Å, none of the Ce1–Ce1 pairs at 4.74 Å and all of the Ce1–Ce2 pairs at 6.19 Å", "energy_meV_per_magnetic_atom": 0}]}, "structure": {"cell": {"a": 4.739, "b": 7.275, "c": 15.581}, "sites": [["Li", "8l", 0, 0.3105, 0.328], ["Ce", "2a", 0, 0, 0], ["Ce", "4j", 0.5, 0, 0.3688], ["Sn", "4h", 0, 0.1957, 0.5], ["Sn", "4i", 0, 0, 0.2134]], "relaxed_in": "r²SCAN", "starting_structure": "a calculated one from the Open Quantum Materials Database"}, "ground_state": {"method": "r²SCAN", "program": "dft", "energy_above_hull_meV_per_atom": 0}, "notes_on_the_results": {"notes": ["By their coarse meshes of k-points, the list's energies can be several meV off.", "Spins are opposed in all of the Ce2–Ce2 pairs at 4.09 Å and in half of the Ce1–Ce2 pairs at 4.17 Å.", "This is the lowest state found from 13 collinear starts. The list's distances and energies, per Ce, are from rougher runs with fewer k-points, on the structure relaxed from parallel spins. With the two compared states relaxed and with the full k-points, this state lies 37 meV per Ce below the state that parallel spins led to. Some spins of a parallel start turned over by themselves, so there is no relaxed parallel state to compare with. The list leaves out further states, from −58 up.", "In its magnetic order, a distortion shifts atoms by up to 0.03 Å, which is averaged out in the structure that is given."]}}